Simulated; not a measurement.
{"formula": "MoICl3", "space_group": "Cc", "property": "electric field gradients and quadrupole couplings", "method": {"name": "r²SCAN+U+rVV10 (U = 2.7 eV on Mo)", "program": "dft", "known_error": "In our tests on 74 crystals, none a known magnet or with a U, 83 quadrupole couplings lay typically 10% from the measured ones, but small ones can be far off, and in four salts with nearly degenerate d orbitals Fe's Mössbauer splittings were mostly 1.6 to 3 times too large."}, "notes": ["The gradients are for atoms at rest. Vzz is the tensor's principal value of largest size. A coupling is the size of eQVzz/h, for the isotope's tabulated quadrupole moment Q (Stone, IAEA, INDC(NDS)-0833, 2021). A site's number counts its element's sites in the structure's order.", "Spin–orbit coupling is left out, which can move the gradients at and beside I. In our tests it moved some heavy elements' by next to nothing, and Bi's in Bi₂Se₃ by over half.", "The gradients are those of the magnetic state, whose order, uneven filling of the orbitals or slight distortion can give a site a gradient or an asymmetry that the structure's symmetry forbids. Where it makes a site's atoms differ, the largest is given. An NQR line leaves out the hyperfine field of that order, which would split it.", "The remaining notes are on the crystal's structure and ground state.", "r²SCAN+U+rVV10 can choose the wrong magnetic order, or give one to a crystal that really has none."], "caution": "Some of these results are doubtful; see the notes after them.", "structure": {"cell": {"a": 7.277, "b": 14.978, "c": 6.183, "beta": 126.46}, "sites": [["Mo", "4a", 0, 0.0679, 0], ["I", "4a", 0.2349, 0.3062, 0.5073], ["Cl", "4a", 0.2354, 0.0528, 0.4963], ["Cl", "4a", 0.2494, 0.1778, 0.0417], ["Cl", "4a", 0.268, 0.4438, 0.0078]], "relaxed_in": "r²SCAN+U+rVV10 (U = 2.7 eV on Mo)", "starting_structure": "a calculated one from the Alexandria database"}, "values": {"sites": {"Mo": {"Vzz_1e21_V_per_m2": -3.5, "asymmetry": 0.68, "isotope": "95Mo", "quadrupole_coupling_size_MHz": 1.86, "highest_NQR_line_MHz": 0.519}, "I": {"Vzz_1e21_V_per_m2": -16.7, "asymmetry": 0.9, "isotope": "127I", "quadrupole_coupling_size_MHz": 278, "highest_NQR_line_MHz": 74.6}, "Cl1": {"Vzz_1e21_V_per_m2": -12.1, "asymmetry": 0.36, "Vzz_axis": "at 89° to its shortest bond (to Mo)", "isotope": "35Cl", "quadrupole_coupling_size_MHz": 24.0, "highest_NQR_line_MHz": 12.2}, "Cl2": {"Vzz_1e21_V_per_m2": 11.0, "asymmetry": 0.83, "Vzz_axis": "towards a neighbouring Mo", "isotope": "35Cl", "quadrupole_coupling_size_MHz": 21.8, "highest_NQR_line_MHz": 12.1}, "Cl3": {"Vzz_1e21_V_per_m2": -11.1, "asymmetry": 0.53, "Vzz_axis": "at 88° to its shortest bond (to Mo)", "isotope": "35Cl", "quadrupole_coupling_size_MHz": 21.8, "highest_NQR_line_MHz": 11.4}}}, "ground_state": {"method": "r²SCAN+U+rVV10", "program": "dft", "energy_above_hull_meV_per_atom": 172, "magnetic_order": "ferromagnetic"}, "notes_on_the_results": {"notes": ["By Löwdin's projections, Cl1's p orbital along the axis of Vzz holds 1.93 electrons, and the two across it 1.74 each on average; Cl2's p orbital along the axis of Vzz holds 1.67 electrons, and the two across it 1.87 each on average; Cl3's p orbital along the axis of Vzz holds 1.92 electrons, and the two across it 1.74 each on average. These counts move charge from anions to cations, so they compare only between sites with like neighbours, and to about 0.03 electron. In our tests an imbalance of under 0.2 electron followed the gradient poorly.", "At Mo and I, a coarser mesh of k-points may change the gradient by up to a quarter, or by 0.04 × 10²¹ V/m² where it is small.", "Where the asymmetry is near 1, Vzz's sign and axis say little.", "The remaining notes are on the crystal's structure and ground state.", "The electrons with a U may settle in several states, and this is the lowest that a search found in this cell.", "A U works against bonds between atoms of Mo or W, and favours moments in their place. In this crystal, atoms of Mo or W have moments, and their polyhedra share edges or faces. Not all such neighbours really bond. But if these do, their moments, their couplings and the gap may be false, and a form with shorter bonds may be more stable.", "The crystal comes out as a metal with its U, which suits insulators: a U favours moments, and an order of charges or orbitals that would open a gap can be missed."]}, "run_times": {"this_property": ["r²SCAN+U+rVV10 single point with electric field gradients, 2 runs (10 atoms, spin-polarised): 2.5 min (720 k-points) and 4.3 min (1,536 k-points) on 16 vCPUs (Intel Xeon).", "r²SCAN+U+rVV10 single point (10 atoms, 384 k-points, spin-polarised): 2.8 min on 16 vCPUs (Intel Xeon).", "Together these used 2.6 vCPU-hours."]}}